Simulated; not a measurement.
{"formula": "K3LiHf2S6", "space_group": "C2/m", "property": "orbital make-up of the electronic states", "method": {"name": "r²SCAN, with Löwdin's projections of the states", "program": "our DFT code", "known_error": "In our tests on 61 crystals, our DFT code and VASP agreed within 0.05 eV on a centre and 1 point on a share nine times in ten, but another choice of orbitals often changes a share by 10 to 60% of itself, and typically moves a centre by 0.1 eV, or by 0.3 for an early metal's d and 0.7 for a metal's p."}, "notes": ["Our DFT code projects the states on free atoms' orbitals, made orthogonal by Löwdin's method, and our own script averages over energy, so counts and shares are approximate.", "A shell's centre is the mean energy of the middle 80% of its filled states, over all its element's atoms, and its marks are the means around their 10% and 90% points. Its count includes its share of the bonds, so a formally empty shell has one too.", "Energies are from the valence-band top, and states are counted down to −17 eV. A shell may have gaps between its marks, so its centre is a mean and needn't be a level. Weight in a distant band can pull a mark far out, and the centre too.", "The shares of the highest filled and the lowest empty state are means over any states that are degenerate with them. Those within 0.3 eV can differ, since a flatter band nearby can outweigh that state.", "The rest of the states lies in shells that aren't named, such as most elements' outer s, or in no orbital, as between the atoms. Most metals' empty p shells aren't projected on, so their neighbours' counts and shares take in part of that weight.", "These states are calculated without spin–orbit coupling, which would split Hf 5d.", "The remaining notes are on the crystal's structure and ground state.", "The gap in r²SCAN is typically 20 to 30% too narrow, by our tests."], "values": {"filled_shells": {"K 3p": {"electrons_per_atom": 6.0, "centre_eV": -13.18, "lower_mark_eV": -13.4, "upper_mark_eV": -12.8}, "Hf 5d": {"electrons_per_atom": 2.5, "centre_eV": null, "lower_mark_eV": null, "upper_mark_eV": -1.3}, "S 3p": {"electrons_per_atom": 4.9, "centre_eV": -1.79, "lower_mark_eV": -3.3, "upper_mark_eV": -0.5}}, "shares_within_0.3_eV_of_the_valence_band_top_percent": {"S 3p": 96, "Hf 5d": 2, "the rest": 2}, "shares_within_0.3_eV_of_the_conduction_band_bottom_percent": {"Hf 5d": 68, "S 3p": 14, "the rest": 17}, "shares_of_the_highest_filled_state_percent": {"S 3p": 98, "Hf 5d": 1, "the rest": 1}, "shares_of_the_lowest_empty_state_percent": {"Hf 5d": 65, "S 3p": 12, "the rest": 23}}, "structure": {"cell": {"a": 6.633, "b": 11.504, "c": 7.565, "beta": 106.9}, "sites": [["K", "2a", 0, 0, 0], ["K", "4g", 0, 0.3415, 0], ["Li", "2d", 0, 0.5, 0.5], ["Hf", "4h", 0, 0.1675, 0.5], ["S", "4i", 0.212, 0, 0.6915], ["S", "8j", 0.2423, 0.3228, 0.6957]], "relaxed_in": "r²SCAN", "starting_structure": "a calculated one from the Alexandria database"}, "ground_state": {"method": "r²SCAN", "program": "our DFT code", "energy_above_hull_meV_per_atom": 0, "magnetic_order": "none"}, "notes_on_the_results": {"notes": ["Part of Hf 5d lies far down, among the s bands, which pull its lower mark down to −11.1 eV, and can pull its centre too, which comes out at −3.34 eV, so neither is given as a value.", "The highest energy at which K 3p holds most of the states is −12.99 eV, and the next band begins 0.40 eV above that."]}, "run_times": {"this_property": ["Our DFT code, r²SCAN single point with density of states (12 atoms, 100 k-points, 800-point k-mesh for the density of states): 44 s on 16 vCPUs (Intel Xeon)."]}}